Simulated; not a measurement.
{"material": "amorphous Hf₇₀Si₃₀ oxide", "nominal_atomic_percent": {"Hf": 23.33, "O": 66.67, "Si": 10.0}, "how_its_cells_were_made": "The learned potential PET-MAD-S 1.6 cooled 6 melts of about 100 atoms (starting temperature 4000 to 4400 K) at 88 to 98 K/ps, with its pressure corrected to DFT's, to 45% of their starting temperature, and then to 300 K in a few ps. VASP, in r²SCAN+rVV10 without spin, then relaxed each glass's atoms and volume at 0 K. Springs kept the hot anions from pairing. So fast a quench leaves more disorder than a real glass has, and the composition may really crystallise or unmix.", "cell": "Number 3 of 6. One cell's values scatter about the glass's.", "atoms_in_the_cell": {"Hf": 24, "O": 68, "Si": 10}, "structure": {"method": "A learned potential's quench, last relaxed in r²SCAN+rVV10 by our DFT code.", "cubic_cell_side_angstrom": 10.927, "positions_angstrom": {"Hf": [[8.12, 3.45, 9.76], [3.25, 2.83, 3.11], [1.15, 4.6, 2.16], [10.36, 5.57, 10.05], [3.81, 0.25, 5.94], [1.31, 0.55, 8.36], [7.48, 5.49, 6.51], [9.94, 7.2, 5.34], [4.97, 7.95, 1.43], [4.52, 6.12, 9.42], [1.3, 7.46, 7.56], [6.97, 10.08, 5.71], [6.12, 9.04, 9.33], [10.56, 8.23, 2.24], [4.35, 7.65, 6.27], [8.87, 4.29, 3.71], [7.13, 7.37, 3.86], [7.98, 7.25, 0.34], [2.74, 1.81, 0.08], [10.53, 3.92, 6.8], [2.39, 4.08, 8.16], [5.99, 2.3, 4.56], [9.24, 8.67, 8.12], [0.93, 9.84, 5.14]], "O": [[1.87, 2.33, 9.23], [1.36, 3.11, 3.46], [5.01, 7.79, 8.13], [7.71, 0.75, 4.43], [5.93, 7.14, 10.49], [9.44, 5.12, 5.49], [2.65, 10.39, 4.18], [1.3, 6.86, 2.11], [3.83, 5.9, 5.5], [6.39, 9.33, 0.65], [3.81, 0.75, 8.0], [8.73, 9.13, 1.77], [1.45, 3.48, 6.51], [8.69, 7.02, 7.05], [7.29, 5.38, 4.4], [1.64, 8.25, 10.83], [2.53, 3.41, 1.18], [8.26, 5.61, 10.17], [4.9, 4.05, 3.9], [8.68, 0.58, 6.63], [3.6, 6.64, 0.51], [1.91, 9.37, 8.53], [4.86, 6.89, 3.33], [6.45, 3.57, 6.14], [2.84, 6.29, 8.19], [10.4, 0.19, 4.66], [2.76, 0.92, 2.0], [10.62, 7.39, 8.9], [0.27, 8.24, 4.15], [10.72, 8.81, 6.61], [6.29, 7.15, 5.76], [4.54, 1.55, 10.48], [4.09, 9.1, 10.22], [1.98, 10.9, 10.39], [8.4, 1.55, 9.17], [5.36, 1.92, 2.5], [3.96, 3.48, 7.03], [3.85, 4.33, 9.62], [6.47, 9.36, 3.17], [6.08, 0.02, 9.12], [8.31, 8.71, 4.97], [7.01, 2.98, 0.46], [5.8, 0.89, 6.05], [1.28, 5.51, 0.06], [0.97, 9.81, 2.24], [5.93, 2.56, 8.54], [10.61, 1.93, 7.68], [7.52, 2.93, 3.06], [2.46, 8.48, 6.15], [0.44, 4.84, 8.44], [10.13, 4.51, 2.27], [3.96, 1.75, 4.67], [9.92, 3.65, 10.4], [4.98, 9.51, 5.67], [9.19, 6.83, 3.41], [8.12, 8.59, 9.79], [7.48, 0.61, 1.64], [6.83, 6.93, 1.9], [9.46, 2.7, 5.06], [8.59, 4.2, 7.82], [5.91, 5.17, 8.0], [10.23, 10.58, 8.58], [9.98, 7.04, 0.65], [0.58, 6.28, 6.19], [7.34, 9.35, 7.53], [3.58, 9.25, 1.99], [2.89, 5.07, 3.12], [1.77, 0.28, 6.48]], "Si": [[2.52, 9.38, 10.04], [1.99, 6.86, 0.65], [7.31, 9.96, 1.88], [5.07, 1.22, 8.99], [5.46, 3.66, 7.46], [4.18, 5.53, 3.99], [2.49, 10.31, 2.54], [9.36, 0.97, 8.08], [9.16, 1.1, 5.09], [6.81, 2.11, 1.77]]}}, "density": {"method": "The volume that VASP's r²SCAN+rVV10 gave after the learned potential's quench.", "known_error": "It was 4% from the measured density (root mean square) in 45 oxide glasses and dense films.", "g_per_cm3": 7.2}, "thermal_conductivity": {"method": "Calculated by the harmonic theory of Allen and Feldman, in r²SCAN+rVV10 without spin, by our plane-wave PAW DFT code. That relaxed the cell's atoms again at its volume, to 0.003 eV/Å, and found its force constants by perturbation theory, at 500 eV and Γ. They were interpolated to 4×4×4 wavevectors, with the long-ranged forces of the Born charges. A mode's diffusivity sums its couplings to the others by the heat flux, and we gave that sum's delta function a Gaussian's standard deviation of 1.2 meV, which is four spacings of the lower half of the modes. The modes have Bose–Einstein statistics, and the structure is frozen at every temperature. Anharmonicity, the long free paths of sound waves, any electrons' heat and a film's interfaces are left out.", "known_error": "It usually reads low, and it failed its check on films. For about 55 bulk oxide glasses at room temperature, it gave a median 0.8 of the measured value, and 0.65 to 1.1 for eight in ten. About a quarter of those were measured as diffusivities, which we multiplied by our own heat capacities. For 19 oxide and nitride films the median was 0.8 too, but that range was 0.5 to 1.6, and it predicted the changes between one laboratory's films no better than assuming none. In–Zn and In–Ga–Zn oxides read 0.45 to 0.75, and no oxide of Hf or Zr could be checked. Other temperatures are nearly unchecked, and the cold values can be much lower still, as Si₃N₄'s was at 100 K.", "cautions": ["Some of these results are doubtful; see the notes after them."], "at_300_k_w_per_m_k": 0.682, "along_x_y_and_z_at_300_k_w_per_m_k": [0.713, 0.702, 0.63], "by_temperature_w_per_m_k": {"100 K": 0.343, "150 K": 0.466, "200 K": 0.56, "250 K": 0.63, "300 K": 0.682, "400 K": 0.75, "500 K": 0.79, "600 K": 0.814}, "notes_on_the_results": {"cautions": ["In this cell, some interpolated modes away from Γ are imaginary, and are left out."]}}, "dielectric_response": {"method": "Perturbation theory in r²SCAN+rVV10 by our DFT code, on a shifted 2×2×2 mesh, with the ions' part from the harmonic modes at Γ. One soft mode can dominate that part in a cell.", "known_error": "These weren't themselves checked against measurements. In 356 oxide cells both constants were a median 2% above those of a method in VASP, whose static constant erred by about 25% against measured oxides. That one was 1.6 to 1.8 times too high for five of nine films with much La or Zr, and only 0.4 to 0.6 of the four highest measured constants, those of Nb₂O₅, SrTa₂O₆, LaLuO₃ and a bismuth borate.", "electronic_dielectric_constant": 3.63, "static_dielectric_constant": 14.5, "mean_born_charges_e": {"Hf": 4.8, "O": -2.21, "Si": 3.54}}, "run_times": ["r²SCAN+rVV10 relaxation, perturbation theory with a field and Allen–Feldman sums in our DFT code (102 atoms): 869 s on 16 vCPUs (AMD EPYC)."]}